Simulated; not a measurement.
{"series": "N on O's site in ZnO, at each charge, as a scatterer of heat", "what_changes": "the charge", "about": "These values are gathered from the members' own records, and the series may have further members that aren't given here. A pair of members is compared in the methods that have both. The methods disagree on it if two put it in opposite orders, each by more than any stated margin, and it's otherwise too close to tell if one is within that margin. Signs are counted likewise. A percentage is null where the mean size is within the margin. Agreement between methods doesn't show that they're right.", "quantities": [{"quantity": "the thermal resistivity that 1e20 defects per cm³ add at 300 K, in m K/kW", "methods_and_checks": ["Each value is from VASP's force constants in that method, our T-matrix for one defect, and phono3py's Boltzmann equation, with our own sum over the three lowest branches. HSE06 and PBEsol take part of their force constants from r²SCAN, so the three aren't independent. Scattering by free carriers is left out, and for dopants that give them the measured added resistivity is typically four times r²SCAN's. For other impurities r²SCAN's is typically off by a factor of 1.6, either way. Both missed our pass mark of 1.5. Defects nearly always lower the conductivity, so the tally of signs says little here."], "members": [{"member": "a charge of +1", "r²SCAN": 9.35, "HSE06": 23.4, "PBEsol": 8.26}, {"member": "a charge of 0", "r²SCAN": 3.43, "HSE06": 9.38, "PBEsol": 2.81}, {"member": "a charge of −1", "r²SCAN": 1.4, "HSE06": 1.22, "PBEsol": 1.36}], "agreement": {"all methods": {"on_each_member's_sign": {"agree": 3, "disagree": 0}, "on_each_pair's_order": {"agree": 3, "disagree": 0}}, "HSE06 against r²SCAN": {"on_each_member's_sign": {"agree": 3, "disagree": 0}, "on_each_pair's_order": {"agree": 3, "disagree": 0}, "mean_difference": 6.61, "mean_absolute_difference_as_percent_of_the_mean_size": 142.3, "mean_absolute_difference_in_changes_between_members_as_percent_of_their_mean_size": 179.0}, "PBEsol against r²SCAN": {"on_each_member's_sign": {"agree": 3, "disagree": 0}, "on_each_pair's_order": {"agree": 3, "disagree": 0}, "mean_difference": -0.583, "mean_absolute_difference_as_percent_of_the_mean_size": 12.3, "mean_absolute_difference_in_changes_between_members_as_percent_of_their_mean_size": 13.2}}}, {"quantity": "the fall in the conductivity, as a mean over directions, at 300 K with 1e20 defects per cm³, in per cent", "methods_and_checks": ["Each value is from VASP's force constants in that method, our T-matrix for one defect, and phono3py's Boltzmann equation, with our own sum over the three lowest branches. HSE06 and PBEsol take part of their force constants from r²SCAN, so the three aren't independent. Scattering by free carriers is left out, and for dopants that give them the measured added resistivity is typically four times r²SCAN's. For other impurities r²SCAN's is typically off by a factor of 1.6, either way. Both missed our pass mark of 1.5. Defects nearly always lower the conductivity, so the tally of signs says little here."], "members": [{"member": "a charge of +1", "r²SCAN": 29.9, "HSE06": 54.7, "PBEsol": 26.6}, {"member": "a charge of 0", "r²SCAN": 13.5, "HSE06": 32.6, "PBEsol": 11.0}, {"member": "a charge of −1", "r²SCAN": 6.0, "HSE06": 5.9, "PBEsol": 5.6}], "agreement": {"margin": 1.0, "all methods": {"on_each_member's_sign": {"agree": 3, "disagree": 0}, "on_each_pair's_order": {"agree": 3, "disagree": 0}}, "HSE06 against r²SCAN": {"on_each_member's_sign": {"agree": 3, "disagree": 0}, "on_each_pair's_order": {"agree": 3, "disagree": 0}, "mean_difference": 14.6, "mean_absolute_difference_as_percent_of_the_mean_size": 89.1, "mean_absolute_difference_in_changes_between_members_as_percent_of_their_mean_size": 104.2}, "PBEsol against r²SCAN": {"on_each_member's_sign": {"agree": 3, "disagree": 0}, "on_each_pair's_order": {"agree": 3, "disagree": 0}, "mean_difference": -2.07, "mean_absolute_difference_as_percent_of_the_mean_size": 12.6, "mean_absolute_difference_in_changes_between_members_as_percent_of_their_mean_size": 12.1}}}, {"quantity": "the guest's mean stiffness against being moved alone, as a change in per cent from that of the atom that it replaces", "methods_and_checks": ["Each value is from VASP's force constants in that method, our T-matrix for one defect, and phono3py's Boltzmann equation, with our own sum over the three lowest branches. HSE06 and PBEsol take part of their force constants from r²SCAN, so the three aren't independent. Scattering by free carriers is left out, and for dopants that give them the measured added resistivity is typically four times r²SCAN's. For other impurities r²SCAN's is typically off by a factor of 1.6, either way. Both missed our pass mark of 1.5."], "members": [{"member": "a charge of +1", "r²SCAN": -17.0, "HSE06": -54.0, "PBEsol": 4.0}, {"member": "a charge of 0", "r²SCAN": -3.0, "HSE06": -22.0, "PBEsol": 13.0}, {"member": "a charge of −1", "r²SCAN": 45.0, "HSE06": 46.0, "PBEsol": 45.0}], "agreement": {"margin": 2.0, "all methods": {"on_each_member's_sign": {"agree": 1, "disagree": 2}, "on_each_pair's_order": {"agree": 3, "disagree": 0}}, "HSE06 against r²SCAN": {"on_each_member's_sign": {"agree": 3, "disagree": 0}, "on_each_pair's_order": {"agree": 3, "disagree": 0}, "mean_difference": -18.3, "mean_absolute_difference_as_percent_of_the_mean_size": 87.7, "mean_absolute_difference_in_changes_between_members_as_percent_of_their_mean_size": 61.3}, "PBEsol against r²SCAN": {"on_each_member's_sign": {"agree": 1, "disagree": 2}, "on_each_pair's_order": {"agree": 3, "disagree": 0}, "mean_difference": 12.3, "mean_absolute_difference_as_percent_of_the_mean_size": 56.9, "mean_absolute_difference_in_changes_between_members_as_percent_of_their_mean_size": 33.9}}}]}